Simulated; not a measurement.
{"formula": "RbNa3Cu2As2", "space_group": "Pm", "property": "Bader charges", "method": {"name": "r²SCAN, with Bader's analysis of the density", "program": "our DFT code", "known_error": "In our tests on over 100 crystals, our DFT code's and VASP's mean charges of an element differed by 0.01 e in the median, and by about 0.3 e at most, in perchlorates, where our DFT code's match a calculation with all the electrons."}, "notes": ["A Bader charge is not an oxidation state: in a salt it's usually smaller, and in an alloy it also counts how the atoms share the space.", "Our own script averages the atoms' charges, and gives any maximum of the density on a bond between two like atoms of a non-metal or metalloid to those atoms."], "structure": {"cell": {"a": 5.582, "b": 5.361, "c": 6.52, "beta": 105.2}, "sites": [["Rb", "1a", 0, 0, 0], ["Na", "1a", 0.3668, 0, 0.6745], ["Na", "1b", 0.1108, 0.5, 0.3643], ["Na", "1b", 0.7567, 0.5, 0.6684], ["Cu", "2c", 0.5696, 0.2582, 0.191], ["As", "1a", 0.7931, 0, 0.4595], ["As", "1b", 0.3524, 0.5, 0.9063]], "relaxed_in": "r²SCAN", "starting_structure": "a calculated one from the Open Quantum Materials Database"}, "values": {"mean_charges_e": {"Rb": 0.68, "Na": 0.81, "Cu": -0.14, "As": -1.42}, "mean_basin_volumes_Å3": {"Rb": 26.7, "Na": 11.0, "Cu": 22.2, "As": 42.1}}, "ground_state": {"method": "r²SCAN", "program": "our DFT code", "energy_above_hull_meV_per_atom": 47, "magnetic_order": "none"}, "notes_on_the_results": {"notes": ["The remaining notes are on the crystal's structure and ground state.", "At its size, the gap in r²SCAN is typically 20 to 40% too narrow, by our tests, and can be under half the real one."]}, "run_times": {"this_property": ["Our DFT code, r²SCAN single point with Bader charges (8 atoms, 200 k-points): 16 s on 4 vCPUs (AMD EPYC)."]}}